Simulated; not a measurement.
{"formula": "(C6H8N2)(C6Br2F4)", "space_group": "P-1", "property": "electric field gradients and quadrupole couplings", "method": {"name": "r²SCAN+rVV10", "program": "dft", "known_error": "In our tests on 74 crystals, 83 quadrupole couplings of various elements lay typically 10% from the measured ones, and within 25% four times in five, though small ones can be far off."}, "notes": ["The gradients are for atoms at rest. Vzz is the tensor's principal value of largest size. A coupling is the size of eQVzz/h, for the isotope's tabulated quadrupole moment Q (Stone, IAEA, INDC(NDS)-0833, 2021). A site's number counts its element's sites in the structure's order.", "Our tests had no ²H, and no ¹⁴N in a molecule. Where water or a CH₃, NH₃ or NH₄ group turns, a measured coupling is an average, and can be far smaller.", "The remaining notes are on the crystal's structure and ground state.", "In a crystal of molecules, the gap in r²SCAN+rVV10 was typically 35 to 45% narrower than by G₀W₀ in our tests."], "caution": "Some of these results are doubtful; see the notes after them.", "structure": {"cell": {"a": 4.682, "b": 6.52, "c": 10.866, "alpha": 83.39, "beta": 84.09, "gamma": 79.09}, "sites": [["C", "2i", 0.0977, 0.004, 0.3811], ["C", "2i", 0.1678, 0.1447, 0.4558], ["C", "2i", 0.2839, 0.6208, 0.933], ["C", "2i", 0.3502, 0.3047, 0.4061], ["C", "2i", 0.3876, 0.7024, 0.0284], ["C", "2i", 0.395, 0.4181, 0.903], ["H", "2i", 0.1776, 0.0062, 0.2837], ["H", "2i", 0.2177, 0.4624, 0.4019], ["H", "2i", 0.448, 0.2766, 0.3128], ["H", "2i", 0.5232, 0.3027, 0.4667], ["N", "2i", 0.0669, 0.138, 0.5756], ["Br", "2i", 0.2589, 0.3122, 0.7702], ["F", "2i", 0.0732, 0.7408, 0.8697], ["F", "2i", 0.2735, 0.8973, 0.054]], "relaxed_in": "r²SCAN+rVV10", "starting_structure": "a measured one from the Crystallography Open Database"}, "values": {"sites": {"C1": {"Vzz_1e21_V_per_m2": 2.89, "asymmetry": 0.6}, "C2": {"Vzz_1e21_V_per_m2": 2.91, "asymmetry": 0.57}, "C3": {"Vzz_1e21_V_per_m2": 4.04, "asymmetry": 0.51}, "C4": {"Vzz_1e21_V_per_m2": 0.8, "asymmetry": 0.1}, "C5": {"Vzz_1e21_V_per_m2": 3.87, "asymmetry": 0.56}, "C6": {"Vzz_1e21_V_per_m2": 1.91, "asymmetry": 0.91}, "H1": {"Vzz_1e21_V_per_m2": 2.79, "asymmetry": 0.08, "isotope": "2H", "quadrupole_coupling_size_MHz": 0.193, "highest_NQR_line_MHz": 0.148}, "H2": {"Vzz_1e21_V_per_m2": 2.72, "asymmetry": 0.03, "isotope": "2H", "quadrupole_coupling_size_MHz": 0.188, "highest_NQR_line_MHz": 0.142}, "H3": {"Vzz_1e21_V_per_m2": 2.84, "asymmetry": 0.05, "isotope": "2H", "quadrupole_coupling_size_MHz": 0.196, "highest_NQR_line_MHz": 0.149}, "H4": {"Vzz_1e21_V_per_m2": 2.8, "asymmetry": 0.03, "isotope": "2H", "quadrupole_coupling_size_MHz": 0.194, "highest_NQR_line_MHz": 0.146}, "N": {"Vzz_1e21_V_per_m2": -9.65, "asymmetry": 0.42, "isotope": "14N", "quadrupole_coupling_size_MHz": 4.77, "highest_NQR_line_MHz": 4.08}, "Br": {"Vzz_1e21_V_per_m2": 86.4, "asymmetry": 0.1, "Vzz_axis": "towards a neighbouring C", "isotope": "79Br", "quadrupole_coupling_size_MHz": 645, "highest_NQR_line_MHz": 323}, "F1": {"Vzz_1e21_V_per_m2": 28.6, "asymmetry": 0.16}, "F2": {"Vzz_1e21_V_per_m2": 28.8, "asymmetry": 0.14}}}, "ground_state": {"method": "r²SCAN+rVV10", "program": "dft", "energy_above_hull_meV_per_atom": 345, "magnetic_order": "none"}, "notes_on_the_results": {"notes": ["By Löwdin's projections, Br's p orbital along the axis of Vzz holds 1.11 electrons, and the two across it 1.93 each on average. These counts move charge from anions to cations, so they compare only between sites with like neighbours, and to about 0.03 electron. In our tests such counts followed large changes of a gradient, but not always those of about 10%.", "Where the asymmetry is near 1, Vzz's sign and axis say little."]}, "run_times": {"this_property": ["r²SCAN+rVV10 single point with electric field gradients (28 atoms, 140 k-points): 14 s on 16 vCPUs (AMD EPYC).", "r²SCAN+rVV10 single point (28 atoms, 140 k-points): 15 s on 16 vCPUs (AMD EPYC).", "Together these used 7.7 vCPU-minutes."]}}